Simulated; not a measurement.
{"material": "amorphous Ge₀.₇Er₀.₃O₁.₈₅ on GaN", "family": "amorphous insulators on GaN and silicon carbide", "design": {"channel": "GaN", "host": "Ge", "guest": "Er", "share": 0.3, "nitrogen": 0}, "what": "one periodic stack of amorphous Ge₀.₇Er₀.₃O₁.₈₅ and GaN(0001), with two interfaces", "formula": "Er12Ga120Ge28H18N120O83", "method": "Quenched from the melt with the learned potential PET-MAD, and partly relaxed in r²SCAN (our DFT code) with the channel's inner planes held. The barriers use this stack's line-up, HSE06 edges for the channel, and dielectric-dependent PBE0 edges for the vibrating glass. The channel is two mirrored halves, whose backs are capped with hydrogen and face each other across a gap.", "check_against_measurements": {"summary": "Barriers for holes were compared with 18 photoemission values from three groups, mostly of simple oxides on GaN. A change of insulator within one group's values was 0.63 eV off, against 1.03 eV for predicting no change, but among the metal oxides alone it was hardly better than predicting no change. Barriers for electrons failed the same check (1.6 eV off, no better than no change), and oxynitrides, the interface's own dipole and the other properties are unchecked.", "properties": {"barrier for holes": {"bar": "missed, with an error in a change of 0.63 eV, where 0.5 was allowed and predicting no change gives 1.03", "least_change_taken_as_resolved": "0.65 eV"}}, "failed": {"barrier for electrons": "an error in a change of 1.63 eV, against a bar of 0.50 and 1.60 for predicting no change"}}, "known_limit": "Against 12 measured cases on GaN and SiC, ten of this method's conduction edges were within about 0.8 eV, as often high as low. MgO's was about 3 eV too low, and that of an oxide of Al and Ti 1.5 eV too high. So a change in the barrier for electrons between insulators was no better than predicting none. Where our DFT code holds a lanthanide's 4f shell in the core, it uses pslibrary's PAW files with an added f projector. That projector was set by agreement with VASP, so a repeat in VASP isn't wholly independent.", "caveats": ["The learned potential treated Er as Y. DFT has Er with its 4f shell in the core, so the edges leave out any 4f levels.", "By our own rule, a cell is partly crystallised if its cations' strongest Bragg peak is over half a perfect crystal's. Glassy ones have 0.15 to 0.4 of it, and some lie between.", "The hybrid's gaps of these glasses can miss those of real films by about 2 eV either way. Silica's is 9.9 eV against a measured 8.9 (Afanas'ev and Stesmans, 2000), and MgO's barriers on GaN are 2.3 eV for holes and 0.1 for electrons, against a measured 1.2 and 2.8 (Supardan and colleagues, 2019)."], "quench_ps": 13.8, "partly_crystallised": false, "strongest_bragg_peak_of_the_cations": 0.187, "barriers_ev": {"electrons": 0.912, "holes": 1.814}, "r2scan_gap_at_one_k_point_ev": 2.154, "largest_force_left_ev_angstrom": 0.125, "structure_from_learned_potential": {"lattice_angstrom": [[9.567, 5.524, 0.0], [-9.567, 5.524, 0.0], [0.0, 0.0, 47.048]], "sites_fractional": [["Ga", 0.0032, 0.5059, 0.5973], ["Ga", 0.1701, 0.838, 0.5986], ["Ga", 0.0002, 0.0103, 0.5982], ["Ga", 0.1707, 0.3388, 0.5958], ["Ga", 0.3394, 0.6699, 0.5957], ["Ga", 0.3356, 0.1737, 0.5964], ["Ga", 0.504, 0.5039, 0.595], ["Ga", 0.667, 0.839, 0.5947], ["Ga", 0.5011, 0.0068, 0.5972], ["Ga", 0.6697, 0.3404, 0.5943], ["Ga", 0.8354, 0.6699, 0.5953], ["Ga", 0.8332, 0.1708, 0.597], ["N", 0.1718, 0.673, 0.5836], ["N", 0.3322, 0.0041, 0.5839], ["N", 0.1681, 0.1706, 0.5825], ["N", 0.3391, 0.5048, 0.5815], ["N", 0.5013, 0.8416, 0.5823], ["N", 0.5015, 0.337, 0.5817], ["N", 0.6684, 0.6713, 0.5824], ["N", 0.8355, 0.0063, 0.5824], ["N", 0.6671, 0.1713, 0.582], ["N", 0.8381, 0.5049, 0.5818], ["N", 0.0037, 0.8412, 0.5849], ["N", 0.0024, 0.3383, 0.5837], ["Ga", 0.1673, 0.6677, 0.5418], ["Ga", 0.3331, 0.0003, 0.5419], ["Ga", 0.1666, 0.1669, 0.5415], ["Ga", 0.334, 0.5005, 0.5407], ["Ga", 0.5, 0.8348, 0.5412], ["Ga", 0.4998, 0.3333, 0.5407], ["Ga", 0.6666, 0.667, 0.5409], ["Ga", 0.8344, 0.0015, 0.5413], ["Ga", 0.6667, 0.1666, 0.5412], ["Ga", 0.8343, 0.5004, 0.5409], ["Ga", 0.0013, 0.8354, 0.5422], ["Ga", 0.0001, 0.3339, 0.5419], ["N", 0.0, 0.5, 0.5276], ["N", 0.1667, 0.8333, 0.5276], ["N", 0.0, 0.0, 0.5276], ["N", 0.1667, 0.3333, 0.5276], ["N", 0.3333, 0.6667, 0.5276], ["N", 0.3333, 0.1667, 0.5276], ["N", 0.5, 0.5, 0.5276], ["N", 0.6667, 0.8333, 0.5276], ["N", 0.5, 0.0, 0.5276], ["N", 0.6667, 0.3333, 0.5276], ["N", 0.8333, 0.6667, 0.5276], ["N", 0.8333, 0.1667, 0.5276], ["Ga", 0.0, 0.5, 0.486], ["Ga", 0.1667, 0.8333, 0.486], ["Ga", 0.0, 0.0, 0.486], ["Ga", 0.1667, 0.3333, 0.486], ["Ga", 0.3333, 0.6667, 0.486], ["Ga", 0.3333, 0.1667, 0.486], ["Ga", 0.5, 0.5, 0.486], ["Ga", 0.6667, 0.8333, 0.486], ["Ga", 0.5, 0.0, 0.486], ["Ga", 0.6667, 0.3333, 0.486], ["Ga", 0.8333, 0.6667, 0.486], ["Ga", 0.8333, 0.1667, 0.486], ["N", 0.1667, 0.6667, 0.4723], ["N", 0.3333, 1.0, 0.4723], ["N", 0.1667, 0.1667, 0.4723], ["N", 0.3333, 0.5, 0.4723], ["N", 0.5, 0.8333, 0.4723], ["N", 0.5, 0.3333, 0.4723], ["N", 0.6667, 0.6667, 0.4723], ["N", 0.8333, 1.0, 0.4723], ["N", 0.6667, 0.1667, 0.4723], ["N", 0.8333, 0.5, 0.4723], ["N", 0.0, 0.8333, 0.4723], ["N", 1.0, 0.3333, 0.4723], ["Ga", 0.1667, 0.6667, 0.4308], ["Ga", 0.3333, 1.0, 0.4308], ["Ga", 0.1667, 0.1667, 0.4308], ["Ga", 0.3333, 0.5, 0.4308], ["Ga", 0.5, 0.8333, 0.4308], ["Ga", 0.5, 0.3333, 0.4308], ["Ga", 0.6667, 0.6667, 0.4308], ["Ga", 0.8333, 1.0, 0.4308], ["Ga", 0.6667, 0.1667, 0.4308], ["Ga", 0.8333, 0.5, 0.4308], ["Ga", 0.0, 0.8333, 0.4308], ["Ga", 1.0, 0.3333, 0.4308], ["N", 0.0, 0.5, 0.4171], ["N", 0.1667, 0.8333, 0.4171], ["N", 0.0, 0.0, 0.4171], ["N", 0.1667, 0.3333, 0.4171], ["N", 0.3333, 0.6667, 0.4171], ["N", 0.3333, 0.1667, 0.4171], ["N", 0.5, 0.5, 0.4171], ["N", 0.6667, 0.8333, 0.4171], ["N", 0.5, 0.0, 0.4171], ["N", 0.6667, 0.3333, 0.4171], ["N", 0.8333, 0.6667, 0.4171], ["N", 0.8333, 0.1667, 0.4171], ["Ga", 0.0, 0.5, 0.3756], ["Ga", 0.1667, 0.8333, 0.3756], ["Ga", 0.0, 0.0, 0.3756], ["Ga", 0.1667, 0.3333, 0.3756], ["Ga", 0.3333, 0.6667, 0.3756], ["Ga", 0.3333, 0.1667, 0.3756], ["Ga", 0.5, 0.5, 0.3756], ["Ga", 0.6667, 0.8333, 0.3756], ["Ga", 0.5, 0.0, 0.3756], ["Ga", 0.6667, 0.3333, 0.3756], ["Ga", 0.8333, 0.6667, 0.3756], ["Ga", 0.8333, 0.1667, 0.3756], ["N", 0.1667, 0.6667, 0.3619], ["N", 0.3333, 1.0, 0.3619], ["N", 0.1667, 0.1667, 0.3619], ["N", 0.3333, 0.5, 0.3619], ["N", 0.5, 0.8333, 0.3619], ["N", 0.5, 0.3333, 0.3619], ["N", 0.6667, 0.6667, 0.3619], ["N", 0.8333, 1.0, 0.3619], ["N", 0.6667, 0.1667, 0.3619], ["N", 0.8333, 0.5, 0.3619], ["N", 0.0, 0.8333, 0.3619], ["N", 1.0, 0.3333, 0.3619], ["H", 0.3333, 1.0, 0.3403], ["H", 0.1667, 0.1667, 0.3403], ["H", 0.3333, 0.5, 0.3403], ["H", 0.5, 0.8333, 0.3403], ["H", 0.6667, 0.6667, 0.3403], ["H", 0.6667, 0.1667, 0.3403], ["H", 0.8333, 0.5, 0.3403], ["H", 0.0, 0.8333, 0.3403], ["H", 1.0, 0.3333, 0.3403], ["Ga", 0.9976, 0.4956, 0.9961], ["Ga", 0.1621, 0.8259, 0.0012], ["Ga", 0.993, 0.9914, 0.9995], ["Ga", 0.169, 0.3231, 0.9978], ["Ga", 0.3282, 0.6576, 0.0029], ["Ga", 0.3304, 0.1554, 0.0022], ["Ga", 0.5007, 0.4955, 0.0075], ["Ga", 0.6621, 0.8287, 0.9988], ["Ga", 0.4966, 0.9917, 0.0015], ["Ga", 0.6668, 0.3321, 0.9974], ["Ga", 0.834, 0.6637, 0.0009], ["Ga", 0.8264, 0.1591, 0.9966], ["N", 0.16, 0.6577, 0.0147], ["N", 0.3311, 0.9915, 0.0151], ["N", 0.1626, 0.1577, 0.0133], ["N", 0.3297, 0.4891, 0.0137], ["N", 0.4986, 0.8252, 0.0149], ["N", 0.4986, 0.3272, 0.0139], ["N", 0.6652, 0.6641, 0.0141], ["N", 0.828, 0.9951, 0.0132], ["N", 0.6633, 0.1645, 0.0121], ["N", 0.8301, 0.4949, 0.0132], ["N", 0.9992, 0.831, 0.0144], ["N", 0.0012, 0.3263, 0.0104], ["Ga", 0.1642, 0.665, 0.0553], ["Ga", 0.333, 0.998, 0.0559], ["Ga", 0.1653, 0.1655, 0.0549], ["Ga", 0.3309, 0.4982, 0.0561], ["Ga", 0.5008, 0.8327, 0.0556], ["Ga", 0.5009, 0.331, 0.0559], ["Ga", 0.6686, 0.6689, 0.0559], ["Ga", 0.8327, 0.0002, 0.0544], ["Ga", 0.6672, 0.1671, 0.0542], ["Ga", 0.8336, 0.4991, 0.0544], ["Ga", 0.0006, 0.8338, 0.0554], ["Ga", 0.9998, 0.3327, 0.0532], ["N", 0.0, 0.5, 0.0688], ["N", 0.1667, 0.8333, 0.0688], ["N", 0.0, 0.0, 0.0688], ["N", 0.1667, 0.3333, 0.0688], ["N", 0.3333, 0.6667, 0.0688], ["N", 0.3333, 0.1667, 0.0688], ["N", 0.5, 0.5, 0.0688], ["N", 0.6667, 0.8333, 0.0688], ["N", 0.5, 0.0, 0.0688], ["N", 0.6667, 0.3333, 0.0688], ["N", 0.8333, 0.6667, 0.0688], ["N", 0.8333, 0.1667, 0.0688], ["Ga", 0.0, 0.5, 0.1104], ["Ga", 0.1667, 0.8333, 0.1104], ["Ga", 0.0, 0.0, 0.1104], ["Ga", 0.1667, 0.3333, 0.1104], ["Ga", 0.3333, 0.6667, 0.1104], ["Ga", 0.3333, 0.1667, 0.1104], ["Ga", 0.5, 0.5, 0.1104], ["Ga", 0.6667, 0.8333, 0.1104], ["Ga", 0.5, 0.0, 0.1104], ["Ga", 0.6667, 0.3333, 0.1104], ["Ga", 0.8333, 0.6667, 0.1104], ["Ga", 0.8333, 0.1667, 0.1104], ["N", 0.1667, 0.6667, 0.124], ["N", 0.3333, 1.0, 0.124], ["N", 0.1667, 0.1667, 0.124], ["N", 0.3333, 0.5, 0.124], ["N", 0.5, 0.8333, 0.124], ["N", 0.5, 0.3333, 0.124], ["N", 0.6667, 0.6667, 0.124], ["N", 0.8333, 1.0, 0.124], ["N", 0.6667, 0.1667, 0.124], ["N", 0.8333, 0.5, 0.124], ["N", 0.0, 0.8333, 0.124], ["N", 1.0, 0.3333, 0.124], ["Ga", 0.1667, 0.6667, 0.1656], ["Ga", 0.3333, 1.0, 0.1656], ["Ga", 0.1667, 0.1667, 0.1656], ["Ga", 0.3333, 0.5, 0.1656], ["Ga", 0.5, 0.8333, 0.1656], ["Ga", 0.5, 0.3333, 0.1656], ["Ga", 0.6667, 0.6667, 0.1656], ["Ga", 0.8333, 1.0, 0.1656], ["Ga", 0.6667, 0.1667, 0.1656], ["Ga", 0.8333, 0.5, 0.1656], ["Ga", 0.0, 0.8333, 0.1656], ["Ga", 1.0, 0.3333, 0.1656], ["N", 0.0, 0.5, 0.1792], ["N", 0.1667, 0.8333, 0.1792], ["N", 0.0, 0.0, 0.1792], ["N", 0.1667, 0.3333, 0.1792], ["N", 0.3333, 0.6667, 0.1792], ["N", 0.3333, 0.1667, 0.1792], ["N", 0.5, 0.5, 0.1792], ["N", 0.6667, 0.8333, 0.1792], ["N", 0.5, 0.0, 0.1792], ["N", 0.6667, 0.3333, 0.1792], ["N", 0.8333, 0.6667, 0.1792], ["N", 0.8333, 0.1667, 0.1792], ["Ga", 0.0, 0.5, 0.2208], ["Ga", 0.1667, 0.8333, 0.2208], ["Ga", 0.0, 0.0, 0.2208], ["Ga", 0.1667, 0.3333, 0.2208], ["Ga", 0.3333, 0.6667, 0.2208], ["Ga", 0.3333, 0.1667, 0.2208], ["Ga", 0.5, 0.5, 0.2208], ["Ga", 0.6667, 0.8333, 0.2208], ["Ga", 0.5, 0.0, 0.2208], ["Ga", 0.6667, 0.3333, 0.2208], ["Ga", 0.8333, 0.6667, 0.2208], ["Ga", 0.8333, 0.1667, 0.2208], ["N", 0.1667, 0.6667, 0.2344], ["N", 0.3333, 1.0, 0.2344], ["N", 0.1667, 0.1667, 0.2344], ["N", 0.3333, 0.5, 0.2344], ["N", 0.5, 0.8333, 0.2344], ["N", 0.5, 0.3333, 0.2344], ["N", 0.6667, 0.6667, 0.2344], ["N", 0.8333, 1.0, 0.2344], ["N", 0.6667, 0.1667, 0.2344], ["N", 0.8333, 0.5, 0.2344], ["N", 0.0, 0.8333, 0.2344], ["N", 1.0, 0.3333, 0.2344], ["H", 0.3333, 1.0, 0.2561], ["H", 0.1667, 0.1667, 0.2561], ["H", 0.3333, 0.5, 0.2561], ["H", 0.5, 0.8333, 0.2561], ["H", 0.6667, 0.6667, 0.2561], ["H", 0.6667, 0.1667, 0.2561], ["H", 0.8333, 0.5, 0.2561], ["H", 0.0, 0.8333, 0.2561], ["H", 1.0, 0.3333, 0.2561], ["O", 0.144, 0.1735, 0.7848], ["O", 0.9694, 0.9847, 0.9601], ["O", 0.6496, 0.1854, 0.6843], ["O", 0.1703, 0.691, 0.7378], ["Ge", 0.3548, 0.5941, 0.7967], ["O", 0.9706, 0.9957, 0.7412], ["Ge", 0.9854, 0.0701, 0.6713], ["Ge", 0.3618, 0.6323, 0.6673], ["O", 0.0295, 0.9593, 0.8673], ["O", 0.6599, 0.3684, 0.9591], ["O", 0.6962, 0.4268, 0.9014], ["O", 0.8268, 0.6518, 0.6337], ["O", 0.1458, 0.9149, 0.7614], ["O", 0.2181, 0.3837, 0.7267], ["Ge", 0.4426, 0.6946, 0.8611], ["O", 0.7643, 0.623, 0.8394], ["Ge", 0.3391, 0.3292, 0.7134], ["Ge", 0.6727, 0.2202, 0.7624], ["O", 0.7357, 0.4782, 0.6844], ["O", 0.6802, 0.0711, 0.7482], ["O", 0.3023, 0.1763, 0.8582], ["O", 0.3365, 0.1979, 0.6357], ["O", 0.5928, 0.3112, 0.8373], ["Er", 0.8864, 0.5779, 0.9293], ["Ge", 0.29, 0.2188, 0.9399], ["O", 0.5967, 0.0212, 0.8223], ["O", 0.818, 0.9695, 0.9151], ["Ge", 0.8225, 0.8342, 0.9434], ["Er", 0.4566, 0.1002, 0.821], ["Ge", 0.0449, 0.3214, 0.7158], ["O", 0.8993, 0.6504, 0.7365], ["O", 0.2192, 0.6428, 0.6791], ["O", 0.2138, 0.3789, 0.6333], ["Ge", 0.774, 0.7229, 0.8102], ["O", 0.2343, 0.232, 0.6809], ["O", 0.9692, 0.4909, 0.9589], ["Ge", 0.0094, 0.6046, 0.72], ["O", 0.4617, 0.5507, 0.8676], ["O", 0.017, 0.5318, 0.6358], ["Er", 0.108, 0.0871, 0.8275], ["Ge", 0.1964, 0.0406, 0.8827], ["O", 0.8032, 0.1363, 0.9581], ["O", 0.7076, 0.8235, 0.8261], ["O", 0.4938, 0.4548, 0.7343], ["O", 0.1719, 0.8161, 0.9622], ["O", 0.9787, 0.4353, 0.7139], ["O", 0.1967, 0.293, 0.9571], ["O", 0.6928, 0.6777, 0.6774], ["Er", 0.5174, 0.8502, 0.7338], ["O", 0.6899, 0.3349, 0.7351], ["O", 0.6661, 0.819, 0.9592], ["O", 0.4597, 0.2784, 0.6933], ["O", 0.1827, 0.8396, 0.6396], ["Ge", 0.0812, 0.8191, 0.7973], ["O", 0.061, 0.6773, 0.9009], ["Er", 0.7933, 0.844, 0.8762], ["O", 0.9069, 0.3444, 0.8369], ["Ge", 0.6689, 0.8178, 0.6666], ["Ge", 0.8306, 0.0366, 0.7522], ["O", 0.986, 0.2753, 0.8935], ["O", 0.5186, 0.48, 0.6358], ["O", 0.9958, 0.6451, 0.8023], ["Ge", 0.2651, 0.8737, 0.7417], ["O", 0.2163, 0.9558, 0.8162], ["O", 0.6948, 0.6187, 0.7797], ["O", 0.3807, 0.4899, 0.6788], ["Ge", 0.6652, 0.1898, 0.6472], ["O", 0.8184, 0.3252, 0.7837], ["O", 0.361, 0.8102, 0.9172], ["O", 0.5046, 0.0479, 0.6357], ["O", 0.7183, 0.863, 0.7401], ["O", 0.3469, 0.1427, 0.9639], ["O", 0.0997, 0.276, 0.835], ["O", 0.851, 0.0648, 0.8503], ["O", 0.4639, 0.6686, 0.7643], ["O", 0.8173, 0.7385, 0.9126], ["O", 0.4354, 0.7151, 0.8234], ["O", 0.4113, 0.4651, 0.7965], ["Ge", 0.1396, 0.0816, 0.7553], ["O", 0.5849, 0.138, 0.9154], ["Er", 0.8709, 0.7958, 0.7113], ["O", 0.0531, 0.9669, 0.6864], ["O", 0.5228, 0.1835, 0.7802], ["Er", 0.979, 0.1725, 0.9326], ["Er", 0.5166, 0.3931, 0.8697], ["O", 0.1634, 0.109, 0.9145], ["Ge", 0.687, 0.5339, 0.6537], ["O", 0.1825, 0.5223, 0.7901], ["Er", 0.0166, 0.3174, 0.793], ["Ge", 0.7326, 0.994, 0.8209], ["Ge", 0.2298, 0.7678, 0.8907], ["Er", 0.2774, 0.0459, 0.674], ["O", 0.6712, 0.3472, 0.6342], ["O", 0.5108, 0.7784, 0.6856], ["O", 0.3309, 0.9481, 0.7089], ["Ge", 0.5972, 0.2913, 0.9258], ["O", 0.277, 0.6793, 0.8668], ["O", 0.3962, 0.8924, 0.7639], ["O", 0.8479, 0.0619, 0.791], ["O", 0.2814, 0.9436, 0.8812], ["O", 0.2777, 0.1644, 0.7325], ["O", 0.9559, 0.2221, 0.7468], ["Ge", 0.3113, 0.7944, 0.9528], ["Er", 0.615, 0.9665, 0.9262], ["Ge", 0.3309, 0.3473, 0.6513], ["O", 0.3957, 0.6831, 0.6326], ["O", 0.5813, 0.8335, 0.8799], ["Ge", 0.1042, 0.6747, 0.6574], ["O", 0.8096, 0.1838, 0.6353], ["O", 0.6878, 0.8674, 0.6325], ["Ge", 0.9644, 0.2549, 0.858], ["O", 0.4381, 0.3039, 0.9172], ["O", 0.0116, 0.0694, 0.6353], ["O", 0.8095, 0.9519, 0.6854], ["O", 0.3125, 0.6463, 0.9645], ["O", 0.4736, 0.9431, 0.9637], ["Er", 0.8039, 0.4493, 0.8203], ["O", 0.0156, 0.6926, 0.687], ["Ge", 0.6312, 0.3177, 0.701], ["O", 0.8382, 0.6962, 0.963], ["O", 0.9869, 0.2187, 0.6856], ["O", 0.9465, 0.8654, 0.8025], ["Ge", 0.5203, 0.539, 0.7665]]}, "structure_after_r2scan": {"lattice_angstrom": [[9.567, 5.524, 0.0], [-9.567, 5.524, 0.0], [0.0, 0.0, 47.048]], "sites_fractional": [["Ga", 0.0026, 0.5052, 0.597], ["Ga", 0.1693, 0.837, 0.5986], ["Ga", 0.9994, 0.0093, 0.5988], ["Ga", 0.1711, 0.3385, 0.5958], ["Ga", 0.3392, 0.6683, 0.596], ["Ga", 0.3353, 0.1718, 0.5965], ["Ga", 0.5043, 0.5029, 0.5954], ["Ga", 0.6664, 0.8373, 0.5945], ["Ga", 0.5007, 0.0043, 0.5968], ["Ga", 0.6693, 0.3374, 0.5948], ["Ga", 0.834, 0.6684, 0.5959], ["Ga", 0.8324, 0.1698, 0.5973], ["N", 0.1722, 0.6725, 0.5837], ["N", 0.332, 0.0028, 0.5838], ["N", 0.1673, 0.1692, 0.5829], ["N", 0.3396, 0.5042, 0.5817], ["N", 0.5007, 0.8389, 0.5824], ["N", 0.5014, 0.3361, 0.5821], ["N", 0.6678, 0.6695, 0.5824], ["N", 0.8355, 0.0056, 0.5828], ["N", 0.6672, 0.1695, 0.5819], ["N", 0.837, 0.5038, 0.582], ["N", 0.0025, 0.8401, 0.5852], ["N", 0.002, 0.3371, 0.5839], ["Ga", 0.1676, 0.6678, 0.5418], ["Ga", 0.333, 0.0002, 0.5419], ["Ga", 0.1664, 0.1666, 0.5416], ["Ga", 0.3343, 0.5006, 0.5408], ["Ga", 0.4999, 0.8344, 0.5412], ["Ga", 0.4999, 0.3334, 0.5409], ["Ga", 0.6666, 0.6666, 0.541], ["Ga", 0.8346, 0.0016, 0.5415], ["Ga", 0.6668, 0.1667, 0.5411], ["Ga", 0.834, 0.5003, 0.541], ["Ga", 0.0009, 0.8352, 0.5424], ["Ga", 0.9999, 0.3337, 0.5419], ["N", 0.0, 0.5, 0.5276], ["N", 0.1667, 0.8333, 0.5276], ["N", 0.0, 0.0, 0.5276], ["N", 0.1667, 0.3333, 0.5276], ["N", 0.3333, 0.6667, 0.5276], ["N", 0.3333, 0.1667, 0.5276], ["N", 0.5, 0.5, 0.5276], ["N", 0.6667, 0.8333, 0.5276], ["N", 0.5, 0.0, 0.5276], ["N", 0.6667, 0.3333, 0.5276], ["N", 0.8333, 0.6667, 0.5276], ["N", 0.8333, 0.1667, 0.5276], ["Ga", 0.0, 0.5, 0.486], ["Ga", 0.1667, 0.8333, 0.486], ["Ga", 0.0, 0.0, 0.486], ["Ga", 0.1667, 0.3333, 0.486], ["Ga", 0.3333, 0.6667, 0.486], ["Ga", 0.3333, 0.1667, 0.486], ["Ga", 0.5, 0.5, 0.486], ["Ga", 0.6667, 0.8333, 0.486], ["Ga", 0.5, 0.0, 0.486], ["Ga", 0.6667, 0.3333, 0.486], ["Ga", 0.8333, 0.6667, 0.486], ["Ga", 0.8333, 0.1667, 0.486], ["N", 0.1667, 0.6667, 0.4723], ["N", 0.3333, 1.0, 0.4723], ["N", 0.1667, 0.1667, 0.4723], ["N", 0.3333, 0.5, 0.4723], ["N", 0.5, 0.8333, 0.4723], ["N", 0.5, 0.3333, 0.4723], ["N", 0.6667, 0.6667, 0.4723], ["N", 0.8333, 1.0, 0.4723], ["N", 0.6667, 0.1667, 0.4723], ["N", 0.8333, 0.5, 0.4723], ["N", 0.0, 0.8333, 0.4723], ["N", 1.0, 0.3333, 0.4723], ["Ga", 0.1667, 0.6667, 0.4308], ["Ga", 0.3333, 1.0, 0.4308], ["Ga", 0.1667, 0.1667, 0.4308], ["Ga", 0.3333, 0.5, 0.4308], ["Ga", 0.5, 0.8333, 0.4308], ["Ga", 0.5, 0.3333, 0.4308], ["Ga", 0.6667, 0.6667, 0.4308], ["Ga", 0.8333, 1.0, 0.4308], ["Ga", 0.6667, 0.1667, 0.4308], ["Ga", 0.8333, 0.5, 0.4308], ["Ga", 0.0, 0.8333, 0.4308], ["Ga", 1.0, 0.3333, 0.4308], ["N", 0.0, 0.5, 0.4171], ["N", 0.1667, 0.8333, 0.4171], ["N", 0.0, 0.0, 0.4171], ["N", 0.1667, 0.3333, 0.4171], ["N", 0.3333, 0.6667, 0.4171], ["N", 0.3333, 0.1667, 0.4171], ["N", 0.5, 0.5, 0.4171], ["N", 0.6667, 0.8333, 0.4171], ["N", 0.5, 0.0, 0.4171], ["N", 0.6667, 0.3333, 0.4171], ["N", 0.8333, 0.6667, 0.4171], ["N", 0.8333, 0.1667, 0.4171], ["Ga", 0.0, 0.5, 0.3756], ["Ga", 0.1667, 0.8333, 0.3756], ["Ga", 0.0, 0.0, 0.3756], ["Ga", 0.1667, 0.3333, 0.3756], ["Ga", 0.3333, 0.6667, 0.3756], ["Ga", 0.3333, 0.1667, 0.3756], ["Ga", 0.5, 0.5, 0.3756], ["Ga", 0.6667, 0.8333, 0.3756], ["Ga", 0.5, 0.0, 0.3756], ["Ga", 0.6667, 0.3333, 0.3756], ["Ga", 0.8333, 0.6667, 0.3756], ["Ga", 0.8333, 0.1667, 0.3756], ["N", 0.1667, 0.6667, 0.3619], ["N", 0.3333, 1.0, 0.3619], ["N", 0.1667, 0.1667, 0.3619], ["N", 0.3333, 0.5, 0.3619], ["N", 0.5, 0.8333, 0.3619], ["N", 0.5, 0.3333, 0.3619], ["N", 0.6667, 0.6667, 0.3619], ["N", 0.8333, 1.0, 0.3619], ["N", 0.6667, 0.1667, 0.3619], ["N", 0.8333, 0.5, 0.3619], ["N", 0.0, 0.8333, 0.3619], ["N", 1.0, 0.3333, 0.3619], ["H", 0.3333, 1.0, 0.3403], ["H", 0.1667, 0.1667, 0.3403], ["H", 0.3333, 0.5, 0.3403], ["H", 0.5, 0.8333, 0.3403], ["H", 0.6667, 0.6667, 0.3403], ["H", 0.6667, 0.1667, 0.3403], ["H", 0.8333, 0.5, 0.3403], ["H", 0.0, 0.8333, 0.3403], ["H", 1.0, 0.3333, 0.3403], ["Ga", 0.9975, 0.4992, 0.9958], ["Ga", 0.1633, 0.8283, 0.0012], ["Ga", 0.9937, 0.9934, 0.9992], ["Ga", 0.1692, 0.3248, 0.9977], ["Ga", 0.3288, 0.6602, 0.0022], ["Ga", 0.3311, 0.1573, 0.002], ["Ga", 0.5014, 0.4972, 0.007], ["Ga", 0.6626, 0.8307, 0.9986], ["Ga", 0.4986, 0.9947, 0.0017], ["Ga", 0.6672, 0.3342, 0.9977], ["Ga", 0.8343, 0.6654, 0.0004], ["Ga", 0.8277, 0.1614, 0.9963], ["N", 0.1613, 0.6601, 0.0145], ["N", 0.3325, 0.994, 0.0151], ["N", 0.1632, 0.1596, 0.0131], ["N", 0.3303, 0.4916, 0.0132], ["N", 0.4992, 0.827, 0.0147], ["N", 0.4987, 0.3288, 0.0139], ["N", 0.666, 0.6661, 0.0138], ["N", 0.829, 0.997, 0.013], ["N", 0.6654, 0.1669, 0.0122], ["N", 0.8304, 0.4974, 0.0133], ["N", 0.9997, 0.8327, 0.0141], ["N", 0.0019, 0.3293, 0.01], ["Ga", 0.1644, 0.6653, 0.0551], ["Ga", 0.3331, 0.9984, 0.0558], ["Ga", 0.1652, 0.1655, 0.0548], ["Ga", 0.3309, 0.4986, 0.0558], ["Ga", 0.5007, 0.8329, 0.0555], ["Ga", 0.5008, 0.3313, 0.0559], ["Ga", 0.6687, 0.6691, 0.0557], ["Ga", 0.8328, 0.0004, 0.0544], ["Ga", 0.6675, 0.1674, 0.0543], ["Ga", 0.8336, 0.4996, 0.0544], ["Ga", 0.0005, 0.8339, 0.0552], ["Ga", 0.9999, 0.3331, 0.0531], ["N", 0.0, 0.5, 0.0688], ["N", 0.1667, 0.8333, 0.0688], ["N", 0.0, 0.0, 0.0688], ["N", 0.1667, 0.3333, 0.0688], ["N", 0.3333, 0.6667, 0.0688], ["N", 0.3333, 0.1667, 0.0688], ["N", 0.5, 0.5, 0.0688], ["N", 0.6667, 0.8333, 0.0688], ["N", 0.5, 0.0, 0.0688], ["N", 0.6667, 0.3333, 0.0688], ["N", 0.8333, 0.6667, 0.0688], ["N", 0.8333, 0.1667, 0.0688], ["Ga", 0.0, 0.5, 0.1104], ["Ga", 0.1667, 0.8333, 0.1104], ["Ga", 0.0, 0.0, 0.1104], ["Ga", 0.1667, 0.3333, 0.1104], ["Ga", 0.3333, 0.6667, 0.1104], ["Ga", 0.3333, 0.1667, 0.1104], ["Ga", 0.5, 0.5, 0.1104], ["Ga", 0.6667, 0.8333, 0.1104], ["Ga", 0.5, 0.0, 0.1104], ["Ga", 0.6667, 0.3333, 0.1104], ["Ga", 0.8333, 0.6667, 0.1104], ["Ga", 0.8333, 0.1667, 0.1104], ["N", 0.1667, 0.6667, 0.124], ["N", 0.3333, 1.0, 0.124], ["N", 0.1667, 0.1667, 0.124], ["N", 0.3333, 0.5, 0.124], ["N", 0.5, 0.8333, 0.124], ["N", 0.5, 0.3333, 0.124], ["N", 0.6667, 0.6667, 0.124], ["N", 0.8333, 1.0, 0.124], ["N", 0.6667, 0.1667, 0.124], ["N", 0.8333, 0.5, 0.124], ["N", 0.0, 0.8333, 0.124], ["N", 1.0, 0.3333, 0.124], ["Ga", 0.1667, 0.6667, 0.1656], ["Ga", 0.3333, 1.0, 0.1656], ["Ga", 0.1667, 0.1667, 0.1656], ["Ga", 0.3333, 0.5, 0.1656], ["Ga", 0.5, 0.8333, 0.1656], ["Ga", 0.5, 0.3333, 0.1656], ["Ga", 0.6667, 0.6667, 0.1656], ["Ga", 0.8333, 1.0, 0.1656], ["Ga", 0.6667, 0.1667, 0.1656], ["Ga", 0.8333, 0.5, 0.1656], ["Ga", 0.0, 0.8333, 0.1656], ["Ga", 1.0, 0.3333, 0.1656], ["N", 0.0, 0.5, 0.1792], ["N", 0.1667, 0.8333, 0.1792], ["N", 0.0, 0.0, 0.1792], ["N", 0.1667, 0.3333, 0.1792], ["N", 0.3333, 0.6667, 0.1792], ["N", 0.3333, 0.1667, 0.1792], ["N", 0.5, 0.5, 0.1792], ["N", 0.6667, 0.8333, 0.1792], ["N", 0.5, 0.0, 0.1792], ["N", 0.6667, 0.3333, 0.1792], ["N", 0.8333, 0.6667, 0.1792], ["N", 0.8333, 0.1667, 0.1792], ["Ga", 0.0, 0.5, 0.2208], ["Ga", 0.1667, 0.8333, 0.2208], ["Ga", 0.0, 0.0, 0.2208], ["Ga", 0.1667, 0.3333, 0.2208], ["Ga", 0.3333, 0.6667, 0.2208], ["Ga", 0.3333, 0.1667, 0.2208], ["Ga", 0.5, 0.5, 0.2208], ["Ga", 0.6667, 0.8333, 0.2208], ["Ga", 0.5, 0.0, 0.2208], ["Ga", 0.6667, 0.3333, 0.2208], ["Ga", 0.8333, 0.6667, 0.2208], ["Ga", 0.8333, 0.1667, 0.2208], ["N", 0.1667, 0.6667, 0.2344], ["N", 0.3333, 1.0, 0.2344], ["N", 0.1667, 0.1667, 0.2344], ["N", 0.3333, 0.5, 0.2344], ["N", 0.5, 0.8333, 0.2344], ["N", 0.5, 0.3333, 0.2344], ["N", 0.6667, 0.6667, 0.2344], ["N", 0.8333, 1.0, 0.2344], ["N", 0.6667, 0.1667, 0.2344], ["N", 0.8333, 0.5, 0.2344], ["N", 0.0, 0.8333, 0.2344], ["N", 1.0, 0.3333, 0.2344], ["H", 0.3333, 1.0, 0.2561], ["H", 0.1667, 0.1667, 0.2561], ["H", 0.3333, 0.5, 0.2561], ["H", 0.5, 0.8333, 0.2561], ["H", 0.6667, 0.6667, 0.2561], ["H", 0.6667, 0.1667, 0.2561], ["H", 0.8333, 0.5, 0.2561], ["H", 0.0, 0.8333, 0.2561], ["H", 1.0, 0.3333, 0.2561], ["O", 0.1362, 0.1824, 0.7855], ["O", 0.9709, 0.9891, 0.9597], ["O", 0.637, 0.1769, 0.6846], ["O", 0.1474, 0.6899, 0.738], ["Ge", 0.3494, 0.5979, 0.7974], ["O", 0.9628, 0.0071, 0.7432], ["Ge", 0.977, 0.0734, 0.6723], ["Ge", 0.3553, 0.6264, 0.6677], ["O", 0.0279, 0.9714, 0.8667], ["O", 0.6589, 0.3717, 0.9597], ["O", 0.6999, 0.437, 0.9022], ["O", 0.8247, 0.6482, 0.6343], ["O", 0.1381, 0.9223, 0.7614], ["O", 0.2085, 0.3906, 0.7258], ["Ge", 0.4444, 0.6996, 0.8619], ["O", 0.7594, 0.6271, 0.8391], ["Ge", 0.3311, 0.3371, 0.7125], ["Ge", 0.6597, 0.2222, 0.7638], ["O", 0.7294, 0.4708, 0.6844], ["O", 0.6695, 0.0734, 0.75], ["O", 0.3042, 0.1853, 0.8576], ["O", 0.3352, 0.1918, 0.636], ["O", 0.5956, 0.3215, 0.8386], ["Er", 0.889, 0.5895, 0.9288], ["Ge", 0.2905, 0.222, 0.9395], ["O", 0.5848, 0.0243, 0.8248], ["O", 0.8186, 0.9777, 0.915], ["Ge", 0.8228, 0.8395, 0.943], ["Er", 0.4531, 0.1108, 0.8238], ["Ge", 0.0336, 0.3272, 0.7166], ["O", 0.8805, 0.6539, 0.7347], ["O", 0.2132, 0.6371, 0.6796], ["O", 0.218, 0.377, 0.6331], ["Ge", 0.7699, 0.7319, 0.8108], ["O", 0.2213, 0.2283, 0.6806], ["O", 0.9702, 0.5064, 0.9588], ["Ge", 0.9897, 0.6051, 0.7189], ["O", 0.4644, 0.5563, 0.8682], ["O", 0.019, 0.529, 0.6355], ["Er", 0.1103, 0.0973, 0.8271], ["Ge", 0.1958, 0.048, 0.8816], ["O", 0.8077, 0.1428, 0.9577], ["O", 0.7076, 0.8336, 0.828], ["O", 0.4859, 0.4649, 0.7338], ["O", 0.1773, 0.8264, 0.9621], ["O", 0.9608, 0.4352, 0.7139], ["O", 0.1955, 0.295, 0.9565], ["O", 0.6915, 0.6816, 0.6796], ["Er", 0.5127, 0.8536, 0.7339], ["O", 0.6663, 0.3262, 0.7354], ["O", 0.6673, 0.8255, 0.9589], ["O", 0.4494, 0.2824, 0.6925], ["O", 0.1774, 0.838, 0.6398], ["Ge", 0.0784, 0.8295, 0.7975], ["O", 0.0654, 0.6908, 0.9019], ["Er", 0.7948, 0.858, 0.8764], ["O", 0.9062, 0.3558, 0.838], ["Ge", 0.6619, 0.817, 0.6671], ["Ge", 0.8226, 0.0463, 0.7542], ["O", 0.9883, 0.2815, 0.8944], ["O", 0.5195, 0.4775, 0.6368], ["O", 0.9912, 0.655, 0.8026], ["Ge", 0.2491, 0.8719, 0.74], ["O", 0.2145, 0.9672, 0.8161], ["O", 0.6909, 0.6368, 0.7794], ["O", 0.3783, 0.4854, 0.6795], ["Ge", 0.6605, 0.1791, 0.6474], ["O", 0.8072, 0.3302, 0.7849], ["O", 0.3668, 0.8288, 0.9169], ["O", 0.5058, 0.0326, 0.6355], ["O", 0.713, 0.8717, 0.7414], ["O", 0.346, 0.1453, 0.9636], ["O", 0.0891, 0.2762, 0.8351], ["O", 0.8385, 0.0737, 0.8528], ["O", 0.4559, 0.6762, 0.7647], ["O", 0.8214, 0.7489, 0.9117], ["O", 0.4336, 0.7186, 0.8242], ["O", 0.4089, 0.4717, 0.7963], ["Ge", 0.135, 0.0919, 0.7558], ["O", 0.592, 0.1469, 0.9155], ["Er", 0.8564, 0.8109, 0.7149], ["O", 0.0368, 0.9671, 0.6895], ["O", 0.5116, 0.1812, 0.7828], ["Er", 0.9803, 0.1748, 0.9323], ["Er", 0.5222, 0.4036, 0.8706], ["O", 0.1647, 0.1133, 0.9139], ["Ge", 0.6867, 0.5437, 0.6559], ["O", 0.1759, 0.523, 0.7916], ["Er", 0.0072, 0.3222, 0.7942], ["Ge", 0.7236, 0.0013, 0.823], ["Ge", 0.2329, 0.7774, 0.8906], ["Er", 0.2485, 0.0362, 0.6732], ["O", 0.6684, 0.3339, 0.6341], ["O", 0.5038, 0.7747, 0.6864], ["O", 0.3055, 0.9475, 0.7072], ["Ge", 0.6011, 0.2987, 0.9261], ["O", 0.2775, 0.681, 0.8684], ["O", 0.3853, 0.8936, 0.7608], ["O", 0.8387, 0.0707, 0.793], ["O", 0.2792, 0.9492, 0.8789], ["O", 0.273, 0.1769, 0.7333], ["O", 0.9475, 0.2321, 0.7485], ["Ge", 0.3164, 0.805, 0.9526], ["Er", 0.6187, 0.9754, 0.9264], ["Ge", 0.3314, 0.3413, 0.6517], ["O", 0.3941, 0.6799, 0.6333], ["O", 0.5824, 0.8395, 0.8806], ["Ge", 0.1004, 0.6714, 0.6573], ["O", 0.8057, 0.1702, 0.636], ["O", 0.6915, 0.8499, 0.6324], ["Ge", 0.96, 0.2618, 0.859], ["O", 0.4404, 0.3089, 0.9171], ["O", 0.016, 0.0597, 0.6372], ["O", 0.7973, 0.9567, 0.6854], ["O", 0.3164, 0.6553, 0.9636], ["O", 0.4806, 0.9509, 0.9636], ["Er", 0.8031, 0.4575, 0.8209], ["O", 0.0081, 0.6908, 0.6856], ["Ge", 0.6173, 0.3104, 0.7003], ["O", 0.8369, 0.7001, 0.9625], ["O", 0.9752, 0.2191, 0.6871], ["O", 0.9436, 0.8753, 0.8037], ["Ge", 0.5156, 0.5483, 0.7661]]}, "definitions": "The barrier for holes is the channel's valence edge less the insulator's, and that for electrons is the insulator's conduction edge less the channel's. By our own rule, the glass's valence edge passes over one filled level for every 20 anions, which in oxides usually puts it 0.2 to 0.7 eV under the highest, and with nitrogen can put it further. Its conduction edge passes over up to as many empty levels that are spread over fewer than ten atoms.", "run_times": ["r²SCAN and HSE06 on the channel's crystal in our DFT code (4 atoms): 11 s on 16 vCPUs (Intel Xeon).", "melt, quench and vibrations of the glass with PET-MAD, 6 runs (114 atoms): 1,905 to 2,795 s each on 4 vCPUs (AMD EPYC).", "r²SCAN relaxation of the glass in our DFT code, 6 runs (114 atoms): 158 to 923 s each on 16 vCPUs (AMD EPYC, Intel Xeon).", "levels of the glass in our DFT code, once with HSE06 and twice with dielectric-dependent PBE0, 6 runs (114 atoms): 340 to 651 s each on 16 vCPUs (AMD EPYC, Intel Xeon).", "melt and quench of the insulator on the channel with PET-MAD, 10 runs (291 atoms): 856 to 1,694 s each on 16 vCPUs (AMD EPYC, Intel Xeon).", "r²SCAN relaxation of the stack in our DFT code, 10 runs (381 atoms): 420 to 1,597 s each on 16 vCPUs (AMD EPYC, Intel Xeon)."]}